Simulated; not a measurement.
{"formula": "Co3Pd2Ga8", "space_group": "Cmmm", "property": "plasma frequency and Fermi velocity", "method": {"name": "r²SCAN", "program": "The DFT code and BoltzTraP2 26.3.1", "known_error": "In our tests on 28 metals, its plasma frequencies missed the measured ones by 13% in the median and were mostly too high, most of all in the magnets Fe and FeSn, at 1.7 and 2.6 times the measured."}, "notes": ["BoltzTraP2 interpolated the bands from 3372 irreducible k-points. The sums over the Fermi surface are at 300 K, without spin–orbit coupling. The plasma frequency is Drude's, unscreened. All electrons are taken to have one mean free path λ, which isn't calculated. Correlations that make electrons heavier are left out.", "These are the figures of the magnetic order that is given, and can change much with that order.", "The remaining notes are on the crystal's structure and ground state.", "r²SCAN puts the magnetic metals Cr, Fe and Co too low in energy beside many of their compounds, so one that has been made can seem unstable, most of all where that element is among its competing phases."], "caution": "The crystal's structure or ground state is in some doubt; see the notes after the results.", "structure": {"cell": {"a": 8.035, "b": 11.83, "c": 4.043}, "sites": [["Co", "2a", 0, 0, 0], ["Co", "4h", 0.2406, 0, 0.5], ["Pd", "4i", 0, 0.2458, 0], ["Ga", "4j", 0, 0.1209, 0.5], ["Ga", "4j", 0, 0.3884, 0.5], ["Ga", "8p", 0.2378, 0.3857, 0]], "relaxed_in": "r²SCAN", "starting_structure": "a calculated one from the Alexandria database"}, "values": {"plasma_frequency_eV": 3.97, "rms_fermi_velocity_1e5_m_per_s": 5.74, "resistivity_times_mean_free_path_1e-16_ohm_m2": 19.2, "lowest_plasma_frequency_eV": 2.97, "highest_plasma_frequency_eV": 5.39, "resistivity_times_mean_free_path_along_best_axis_1e-16_ohm_m2": 11.0, "resistivity_times_mean_free_path_along_worst_axis_1e-16_ohm_m2": 33.5, "spin_polarisation_of_current_percent": -1}, "ground_state": {"method": "r²SCAN", "program": "dft", "energy_above_hull_meV_per_atom": 53, "magnetic_order": "ferrimagnetic", "kind_of_order_is_decided_in_this_method": false}, "notes_on_the_results": {"notes": ["The plasma frequency is 5.39 eV along c, 3.07 along a and 2.97 along b, with a root mean square of 3.97.", "The resistivity times λ is 11.0 × 10⁻¹⁶ Ω m² along c, 28.6 along a and 33.5 along b, with a harmonic mean of 19.2.", "The mean plasma frequency is 2.80 eV for the majority spin and 2.82 eV for the minority spin, which add in squares. In these sums the two spins have 0.11 and 0.16 states per eV and atom, with root-mean-square velocities of 6.22 and 5.37 × 10⁵ m/s. With one relaxation time, the current's spin polarisation is 1%, in favour of the minority spin.", "The remaining notes are on the crystal's structure and ground state.", "DFT often gives a metal weak moments that the real one lacks, so this one's may not be real."]}, "run_times": {"this_property": ["r²SCAN single point with band energies, 15 runs (13 atoms, 432 k-points, spin-polarised): from 24 s (bands at 74 k-points) to 2.5 min (bands at 320 k-points) on 16 vCPUs, summing to 15 min.", "BoltzTraP2, band interpolation and Boltzmann transport, 4 runs (13 atoms): from 7 s (15 bands, 185 irreducible k-points) to 23 s (15 bands, 1,233 irreducible k-points) on 4 vCPUs (AMD EPYC), summing to 50 s.", "BoltzTraP2, band interpolation and Boltzmann transport (13 atoms, 15 bands, 3,372 irreducible k-points): 43 s on 32 vCPUs (AMD EPYC).", "Together these used 4.4 vCPU-hours."]}}